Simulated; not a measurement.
{"formula": "ZrTiCo2Sb2", "space_group": "Pm", "property": "band gap", "method": {"name": "HSE06, without phonons or spin–orbit coupling, but for the values that name the coupling", "program": "dft", "known_error": "In our tests on eight compounds of Cr, Fe, Co or Ni without moments, HSE06's gap was always wider than the measured one, by 0.5 to 2.3 eV, about as much as it lay above plain r²SCAN's."}, "notes": ["The change that spin–orbit coupling makes to the gap is from HSE06 made self-consistent with it.", "The remaining notes are on the crystal's structure and ground state.", "r²SCAN puts the magnetic metals Cr, Fe and Co too low in energy beside many of their compounds, so one that has been made can seem unstable, most of all where that element is among its competing phases."], "values": {"band_gap_eV": 1.45, "gap_type": "direct", "valence_top_at": "Γ", "conduction_bottom_at": "Γ", "least_direct_gap_eV": 1.45, "band_gap_with_spin_orbit_eV": 1.44, "least_direct_gap_with_spin_orbit_eV": 1.44}, "structure": {"cell": {"a": 8.437, "b": 4.217, "c": 12.649, "beta": 109.44}, "sites": [["Zr", "1a", 0, 0, 0], ["Zr", "1a", 0.2504, 0, 0.5011], ["Zr", "1a", 0.501, 0, 0.0018], ["Zr", "1b", 0.3755, 0.5, 0.2513], ["Ti", "1a", 0.7531, 0, 0.5036], ["Ti", "1b", 0.1244, 0.5, 0.75], ["Ti", "1b", 0.6268, 0.5, 0.7515], ["Ti", "1b", 0.8774, 0.5, 0.2538], ["Co", "1a", 0.06, 0, 0.6284], ["Co", "1a", 0.3136, 0, 0.1259], ["Co", "1a", 0.569, 0, 0.628], ["Co", "1a", 0.8143, 0, 0.1306], ["Co", "1b", 0.1811, 0.5, 0.3751], ["Co", "1b", 0.4369, 0.5, 0.8709], ["Co", "1b", 0.695, 0.5, 0.3806], ["Co", "1b", 0.9343, 0.5, 0.8706], ["Sb", "1a", 0.12, 0, 0.2513], ["Sb", "1a", 0.3756, 0, 0.75], ["Sb", "1a", 0.6344, 0, 0.2569], ["Sb", "1a", 0.8742, 0, 0.7485], ["Sb", "1b", 0.2483, 0.5, 0.9961], ["Sb", "1b", 0.5089, 0.5, 0.505], ["Sb", "1b", 0.7507, 0.5, 0.0016], ["Sb", "1b", 0.9969, 0.5, 0.5039]], "relaxed_in": "r²SCAN", "starting_structure": "a calculated one from the Open Quantum Materials Database"}, "ground_state": {"method": "r²SCAN", "program": "dft", "energy_above_hull_meV_per_atom": 14, "band_gap_eV": 1.17, "band_gap_with_spin_orbit_eV": 1.17, "magnetic_order": "none"}, "run_times": {"this_property": ["HSE06 single point with band energies (24 atoms, 50 k-points, bands at 9 k-points): 77 s on 32 vCPUs (AMD EPYC).", "HSE06 single point (24 atoms, 12 k-points): 33 s on 16 vCPUs (AMD EPYC).", "HSE06+SOC single point (24 atoms, 12 k-points): 2.8 min on 32 vCPUs (AMD EPYC).", "Together these used 2.3 vCPU-hours."]}}